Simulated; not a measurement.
{"formula": "CsFeI4", "space_group": "P2_1/c", "property": "Bader charges", "method": {"name": "r²SCAN+U+rVV10 (U = 2.5 eV on Fe), with Bader's analysis of the density", "program": "our DFT code", "known_error": "In our tests on over 100 crystals, our DFT code's and VASP's mean charges of an element differed by 0.01 e in the median, and by about 0.3 e at most, in perchlorates, where our DFT code's match a calculation with all the electrons."}, "notes": ["A Bader charge is not an oxidation state: in a salt it's usually smaller, and in an alloy it also counts how the atoms share the space.", "Our own script averages the atoms' charges, and gives any maximum of the density on a bond between two like atoms of a non-metal or metalloid to those atoms.", "The values leave out spin–orbit coupling.", "The remaining notes are on the crystal's structure and ground state.", "In our tests on five chlorides and bromides, the gap in r²SCAN with a U was up to 1.5 eV too narrow.", "With spin–orbit coupling a gap in r²SCAN+U+rVV10 is usually too narrow, so it needn't be nearer the real one than the gap without.", "r²SCAN+U+rVV10 can choose the wrong magnetic order, or give one to a crystal that really has none."], "caution": "The crystal's structure or ground state is in some doubt; see the notes after the results.", "values": {"mean_charges_e": {"Cs": 0.84, "Fe": 1.13, "I": -0.49}, "mean_basin_volumes_Å3": {"Cs": 41.4, "Fe": 14.1, "I": 50.4}}, "structure": {"cell": {"a": 7.199, "b": 18.266, "c": 8.231, "beta": 107.06}, "sites": [["Cs", "4e", 0.1835, 0.1333, 0.2973], ["Fe", "4e", 0.1887, 0.6271, 0.795], ["I", "4e", 0.1795, 0.1521, 0.7979], ["I", "4e", 0.274, 0.5526, 0.0719], ["I", "4e", 0.2748, 0.5518, 0.5662], ["I", "4e", 0.3651, 0.7494, 0.8477]], "relaxed_in": "r²SCAN+U+rVV10 (U = 2.5 eV on Fe)", "starting_structure": "a measured one from the Crystallography Open Database"}, "ground_state": {"method": "r²SCAN+U+rVV10", "program": "our DFT code", "energy_above_hull_meV_per_atom": 24, "magnetic_order": "antiferromagnetic"}, "notes_on_the_results": {"notes": ["The remaining notes are on the crystal's structure and ground state.", "A non-collinear magnetic order, of which none was calculated, is likely to be lower.", "In its magnetic order, a distortion shifts atoms by up to 0.01 Å, which is averaged out in the structure that is given.", "The ground state's band edges weren't searched for again with spin–orbit coupling, so its gap with that may be too wide."]}, "run_times": {"this_property": ["Our DFT code, r²SCAN+U+rVV10 single point with Bader charges (48 atoms, 24 k-points, spin-polarised): 5.2 min on 32 vCPUs (AMD EPYC)."]}}